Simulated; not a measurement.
{"formula": "CdSe", "space_group": "P6_3mc", "property": "a dopant's or impurity's charge states, levels and formation energy", "of": {"defect": "B on Cd's site"}, "series": ["Guests on Cd's site in CdSe (P6_3mc)", "B on Cd's site in different crystals"], "results": {"r²SCAN+rVV10": {"method": {"name": "r²SCAN+rVV10 supercell at one k-point, searched from several starting structures in PBEsol, corrected for its size, and set against HSE06's band edges, with the energies of the states that are stable or nearly so from a larger supercell of 96 atoms at four k-points", "program": "VASP 6.6.1 for the supercells and the alignment of the band edges, and our DFT code for the host's permittivities, gap in HSE06 and competing phases, with our own scripts for the search, the relaxations and the size correction", "known_error": "As it's run here, 16 levels of single donors were 0.12 eV from measured ones on average, or 39% of their mean depth. It gave no value for 4 more, which may be the harder ones. The tests of the method as it's run here weren't blind: the calculation, and our rules for which values count, were refined after results on those cases had been seen, though nothing was fitted to them. With earlier builds and no larger supercell, a blind test missed our pass mark on 20 donors, whose depths were 0.15 eV from measured ones on average (75% of the mean depth). Formation energies were checked only for 8 interstitial 3d metals in Si, and were 0.43 eV (16%) from measured ones on average, and mostly too low.", "formation_energies": "They are VASP's, all raised by 0.08 eV, which is our DFT code's difference from it on single points at a charge of +1, each with its own elements. That is because VASP's PAW files here are lighter."}, "values": {"host_band_gap_in_HSE06_eV": 1.58, "stable_charges": [1, 0], "transition_levels": [{"charges": "+1/0", "rests_on": "a hydrogen-like model with r²SCAN's band mass", "above_valence_band_eV": 1.57, "below_conduction_band_eV": 0.02, "kind": "shallow donor"}], "formation_energy_with_fermi_level_at_valence_band_top_eV": {"+1": 0.36, "0": 1.93}, "formation_energy_with_fermi_level_in_mid_gap_eV": 1.16, "growth_for_these_energies": {"favours_the_defect": "most", "chemical_potentials_from_elements_at_0_K_eV": {"B": -0.15, "Cd": -1.13}, "in_equilibrium_with": ["solid BSe from our own calculations"]}}, "bader_charges": {"method": "Bader's partition of r²SCAN+rVV10's density in our DFT code, on VASP's structures and spins, in units of e. They are usually much smaller than formal charges.", "by_the_cell's_charge": {"+1": {"guest": 0.79, "atom_that_it_replaces": 0.82, "nearest_neighbours": [{"element": "Se", "count": 4, "mean_charge": -0.72, "in_the_perfect_crystal": -0.82}]}}}, "second_code": {"method": "Our DFT code repeated the stable states in r²SCAN+rVV10 as single points on VASP's structures and spins, with its own PAW files and its own energies of the elements. It then searched each for a lower electronic state, with the spin free and the atoms held. The structures, the band edges, any change in a larger supercell and any hydrogen-like estimate are taken from the first calculation, so those aren't checked.", "formation_energy_from_the_elements_in_mid_gap": {"VASP_eV": 2.05, "dft_eV": 2.14, "difference_as_percent": 4.0}, "search_by_charge": {"+1": "It found no state more than 0.05 eV lower."}}}, "HSE06": {"method": {"name": "HSE06 supercell at one k-point, with the atoms relaxed from where r²SCAN+rVV10 left them after a search in PBEsol, and corrected for its size, with r²SCAN+rVV10's changes of energy in a larger supercell of 96 atoms at four k-points", "program": "Our DFT code, after the semilocal runs in VASP 6.6.1, with our own scripts for the search, the relaxations and the size correction", "known_error": "As it's run here, 19 levels of single donors were 0.10 eV from measured ones on average, or 32% of their mean depth. It gave no value for 1 more, which may be the harder ones. The tests of the method as it's run here weren't blind: the calculation, and our rules for which values count, were refined after results on those cases had been seen, though nothing was fitted to them. With an earlier build of VASP, no larger supercell and the atoms held, a blind test missed our pass mark on 20 donors, whose depths were 0.13 eV from measured ones on average (59% of the mean depth)."}, "values": {"host_band_gap_eV": 1.58, "stable_charges": [1, 0], "transition_levels": [{"charges": "+1/0", "rests_on": "a hydrogen-like model with r²SCAN's band mass", "above_valence_band_eV": 1.57, "below_conduction_band_eV": 0.02, "kind": "shallow donor"}]}}, "DD-RSH-CAM": {"method": {"name": "DD-RSH-CAM supercell at one k-point, with the atoms relaxed from where r²SCAN+rVV10 left them after a search in PBEsol, and corrected for its size, with r²SCAN+rVV10's changes of energy in a larger supercell of 96 atoms at four k-points", "program": "Our DFT code, after the semilocal runs in VASP 6.6.1, with our own scripts for the search, the relaxations and the size correction", "known_error": "As it's run here, 20 levels of single donors were 0.15 eV from measured ones on average, or 50% of their mean depth, and mostly too deep. The tests of the method as it's run here weren't blind: the calculation, and our rules for which values count, were refined after results on those cases had been seen, though nothing was fitted to them. With an earlier build of VASP, no larger supercell and the atoms held, a blind test missed our pass mark on 17 donors, whose depths were 0.19 eV from measured ones on average (79% of the mean depth)."}, "values": {"host_band_gap_eV": 2.1, "stable_charges": [1, 0], "transition_levels": [{"charges": "+1/0", "rests_on": "a hydrogen-like model with r²SCAN's band mass", "above_valence_band_eV": 2.09, "below_conduction_band_eV": 0.02, "kind": "shallow donor"}]}}}, "agreement": "The functionals r²SCAN+rVV10, HSE06 and DD-RSH-CAM agree that this defect can turn positive (a donor level), and that it is stable at a charge of +1 and 0. A level counts here however deep it is, and needn't dope the crystal. The one level that can be compared is (+1/0): r²SCAN+rVV10, HSE06 and DD-RSH-CAM make it shallow by the same hydrogen-like model, and differ by 1% of the gap. These results aren't independent: the hybrids start from r²SCAN+rVV10's structures and spins, or from each other's, and try no other charge, and r²SCAN+rVV10 takes HSE06's band edges.", "formation_energy_from_the_elements_in_mid_gap": {"about": "The guest comes from its element at 0 K, and any atom that it replaces returns to its own, so no compound limits their chemical potentials. The Fermi level is in the middle of HSE06's gap, and each method has its own lowest charge there. The elements have r²SCAN's structures and magnetic orders in each method, but for weak moments and moves worth under 0.05 eV, and any change that r²SCAN found in a larger supercell is added in each. Unless it's noted otherwise, the r²SCAN and rev-vdW-DF2 values are VASP's, shifted by our DFT code's difference from it on single points in r²SCAN. The HSE06 value comes from the same code and supercells as its levels, with no dispersion forces. The rev-vdW-DF2 value comes from single points in VASP on r²SCAN's structures and spins, at each charge within 0.5 eV of the lowest in r²SCAN. HSE06's and rev-vdW-DF2's formation energies haven't been checked against measurements.", "r²SCAN+rVV10": {"program": "VASP, shifted towards our DFT code", "charge": 1, "energy_eV": 2.14}, "HSE06": {"program": "our DFT code", "charge": 1, "energy_eV": 2.04, "by_charge_with_fermi_level_at_valence_band_top_eV": {"+1": 1.25}}, "rev-vdW-DF2": {"program": "VASP, shifted towards our DFT code", "charge": 1, "energy_eV": 1.65}, "agreement": {"on_the_sign": "they agree", "spread_eV": 0.49, "spread_as_percent_of_the_mean_size": 25}}, "explaining_quantities": {"about": "These are for the first supercell, and the charges that came out stable, except those whose energy is only an estimate. Each functional relaxes from the last one's structure, and stops once it's predicted to gain under 8 meV more (16 in r²SCAN, after its first step), so distances may be a few hundredths of an Å off its own minimum, or still the last one's. One k-point can split bonds that should be equal, by as much as 6% for a soft centre in a narrow gap, and so a splitting of that size doesn't show a real distortion. A guest's move off its site may be false too. Orbitals are Kohn–Sham ones at the supercell's one k-point, which misses the band edges, and count from that functional's own valence-band top with no correction for the cell's charge, so they aren't transition levels. The nearest atoms needn't all be bonded.", "host_band_edges_on_r²SCAN+rVV10's_structure_with_the_mean_potentials_aligned": {"r²SCAN+rVV10": {"valence_band_top_eV": 0.0, "conduction_band_bottom_eV": 1.08}, "HSE06": {"valence_band_top_eV": -0.29, "conduction_band_bottom_eV": 1.3}}, "host_static_permittivity_in_r²SCAN_principal_values": [9.4, 9.4, 9.9], "r²SCAN+rVV10": {"moments_and_shares": "within VASP's atomic spheres", "nearest_atoms_of_the_replaced_atom_Å": {"Se": [2.64, 2.64, 2.64, 2.65]}, "by_charge": {"+1": {"no_atom_moved_in_this_functional": true, "nearest_atoms_Å": {"Se": [2.13, 2.14, 2.14, 2.15]}, "guest_off_its_site_Å": 0.02, "largest_move_of_a_host_atom_Å": 0.51, "the_cell's_moment_μB": 0, "highest_filled_orbital": {"eV": -0.26, "percent_on_the_guest": 0}, "lowest_empty_orbital": {"eV": 1.93, "percent_on_the_guest": 4}}}}, "HSE06": {"moments_and_shares": "Hirshfeld's and Voronoi's, in our DFT code", "nearest_atoms_of_the_replaced_atom_Å": {"Se": [2.64, 2.64, 2.64, 2.65]}, "by_charge": {"+1": {"nearest_atoms_Å": {"Se": [2.12, 2.13, 2.14, 2.15]}, "guest_off_its_site_Å": 0.01, "largest_move_of_a_host_atom_Å": 0.53, "the_cell's_moment_μB": 0, "highest_filled_orbital": {"eV": -0.27, "percent_on_the_guest": 0}, "lowest_empty_orbital": {"eV": 2.46, "percent_on_the_guest": 3}}}}, "DD-RSH-CAM": {"moments_and_shares": "Hirshfeld's and Voronoi's, in our DFT code", "nearest_atoms_of_the_replaced_atom_Å": {"Se": [2.64, 2.64, 2.64, 2.65]}, "by_charge": {"+1": {"nearest_atoms_Å": {"Se": [2.12, 2.13, 2.13, 2.14]}, "guest_off_its_site_Å": 0.01, "largest_move_of_a_host_atom_Å": 0.53, "the_cell's_moment_μB": 0, "highest_filled_orbital": {"eV": -0.27, "percent_on_the_guest": 0}, "lowest_empty_orbital": {"eV": 2.98, "percent_on_the_guest": 3}}}}}, "structure": {"host": {"relaxed_in": "r²SCAN+rVV10", "relaxed_by": "our DFT code", "cell": {"a": 4.316, "c": 7.043}, "sites": [["Cd", "2b", "1/3", "2/3", 0], ["Se", "2b", "1/3", "2/3", 0.3757]], "starting_structure": "a measured one from the Crystallography Open Database"}, "defect_in_r²SCAN+rVV10": {"supercell_vectors_Å": [[8.633, 0.0, -7.043], [-4.316, 7.476, -7.043], [4.316, 7.476, 7.043]], "the_16_nearest_atoms_from_the_guest_by_charge_Å": {"+1": [["Se", -1.74, -1.0, -0.71], ["Se", 0.01, 2.02, -0.71], ["Se", 1.74, -1.03, -0.7], ["Se", 0.05, 0.02, 2.15], ["Cd", -2.03, -1.16, -3.45], ["Cd", -2.08, -1.21, 3.4], ["Cd", 2.16, 3.6, 0.06], ["Cd", 2.11, -1.19, -3.44], ["Cd", 0.07, 2.41, -3.45], ["Cd", -4.21, 0.04, 0.06], ["Cd", 0.03, 2.49, 3.4], ["Cd", 4.22, 0.03, -0.04], ["Cd", 2.19, -1.22, 3.4], ["Cd", -2.16, 3.63, -0.05], ["Cd", 2.07, -3.69, 0.06], ["Cd", -2.09, -3.7, -0.04]]}}}, "notes": {"on all the methods": ["Charges from +1 to −1 were calculated, in a supercell of 48 atoms whose images lie 11.1 Å apart. There, at one mean-value k-point, away from Γ, VASP relaxed 19 defect structures with PBEsol, and then, with r²SCAN+rVV10, the best at each charge that the defect held. A relaxation stops, often at its first step in the second functional, once it is predicted to gain under 4 meV more in the first or 8 meV in the second (16 after its first step), and that gain is counted. One that runs out of steps may have up to 50 meV left. The size correction (after Kumagai and Oba) uses a static permittivity of 9.4 to 10.0 by axis. Of the structures in PBEsol, 4 began from random distortions, at a charge of +1. Where PBEsol left other forms near the best there, the lowest few were relaxed in r²SCAN+rVV10 too. Last, three in PBEsol began from the best structure of a nearby charge. That stage found no clearly lower state that is counted.", "At a charge of −1 the extra electrons spread widely from each of the search's usual starting structures that settled in PBEsol, whose conduction band lies too low. So four distorted starting structures were relaxed again at a k-point where that band lies 0.75 eV higher. The lowest structure that kept those electrons localised was relaxed in r²SCAN+rVV10 at the usual k-point, and kept them there too.", "Only the nearest neighbours are listed, so longer bonds may be left out.", "Every value leaves out spin–orbit coupling, which in r²SCAN+rVV10 narrows the host's gap by 0.12 eV (11%).", "The host was relaxed with its symmetry kept. On a coarser k-mesh that both codes took, VASP's gap with the supercell's PAW files differs from our DFT code's in HSE06 by −0.005 eV (−0.3%), and in DD-RSH-CAM by +0.011 eV (+0.5%).", "DD-RSH-CAM's share of exact exchange comes from the electronic permittivity in r²SCAN, and wasn't made self-consistent. Fitted to the screening in the random-phase approximation on r²SCAN's bands, its inverse range is 1.19 Å⁻¹.", "The search can still miss a lower structure. In 91 settled defects of a random sample, twelve further random starting structures at each charge that they held lowered the least energy at some Fermi level by over 0.1 eV in 11, in r²SCAN's first supercell. The median of those falls was 0.4 eV (17% of the gap), and the largest 1.9 eV. Counting unstable charges too, 27 of 424 states fell by over 0.1 eV. This record's values include no such further random structures.", "To scale any error here, 0.1 eV is 6.3% of this crystal's gap in HSE06. The tests and other runs of ours that the methods' notes cite mostly used earlier builds of the programs."], "on r²SCAN+rVV10": ["Aligned by the mean electrostatic potential, HSE06's valence-band top lies 0.29 eV below r²SCAN+rVV10's, and its conduction-band bottom 0.22 eV above r²SCAN+rVV10's, whose gap is 1.08 eV with the supercell's settings. Unless it is said below, a deep level stays put while those edges move, so its depth changes by that edge's shift.", "With r²SCAN+rVV10, VASP also relaxed the states that are stable or nearly so in a larger supercell, of 96 atoms whose images lie 14.1 Å apart, and corrected them likewise. That changed their energies by −0.09 eV at +1. In that cell they and the perfect crystal were last relaxed with four k-points in place of one, which by itself changed their energies by up to 0.01 eV. The results include those changes, while the structures are the first cell's. Any other charge takes the change of the nearest one that was repeated. Counting from the valence-band top, the first cell alone gave (+1/0) shallow, about 0.017 eV from the conduction-band bottom by a hydrogen-like model.", "The level (+1/0) is shallow: no deeper state of its electron was found by a search that began in PBEsol, and a hydrogen-like model with a calculated band mass of 0.11 free-electron masses binds it by roughly 0.017 eV.", "At a charge of +1, it has 4 Se at 2.13 to 2.15 Å, where Cd had 4 Se at 2.64 Å.", "With the Fermi level at the valence-band top, the formation energy is 4.97 eV at a charge of −1. By these runs that charge is never stable, and in a larger cell the defect may not keep it.", "The chemical potentials rest on energies at 0 K in r²SCAN+rVV10, by our DFT code, of the elements, the host and any competing phases, each relaxed within its symmetry and searched for lower magnetic states in small cells. Those phases were picked from lists of known and predicted crystals by earlier calculations and learned potentials' estimates, so one may have been missed. Unmeasured cells that seem to be only the host with a little of the guest weren't counted.", "The formation energy depends only on the difference between the two chemical potentials, and other pairs may give the same.", "The potentials depend on a compound of which our lists have no measured structure. If it isn't really so stable, the defect would usually cost less."], "on HSE06": ["Our DFT code then relaxed the perfect cell and four of the defect's structures in HSE06, on the same lattice but without dispersion forces. The perfect cell's atoms hardly moved. The valence-band top and the gap of 1.58 eV are HSE06's by our DFT code for the crystal's own cell, whose atoms were relaxed likewise, but on a k-mesh and with its symmetry kept. That hardly changed the gap.", "At each structure's end our DFT code searched for a lower electronic state, with the net spin free. The atoms were held in that search, so it can miss a state that is lower only once they have moved. For the states that count it found none more than 0.03 eV lower.", "With r²SCAN+rVV10, VASP also relaxed the states that are stable or nearly so in a larger supercell, of 96 atoms whose images lie 14.1 Å apart, and corrected them likewise. That changed their energies by −0.09 eV at +1. In that cell they and the perfect crystal were last relaxed with four k-points in place of one, which by itself changed their energies by up to 0.01 eV. HSE06 wasn't run in that cell, and its energies at those charges are given the same changes. Any other charge takes the change of the nearest one that was repeated.", "As the Fermi level rises through the gap, the defect's charge goes from +1 to 0. (+1/0) is shallow: no deeper state of its electron was found, and a hydrogen-like model with a calculated band mass of 0.11 free-electron masses binds it by roughly 0.017 eV. No negative state was found to be stable in the gap.", "Counting from the valence-band top, the study from r²SCAN+rVV10's energies, in the same gap, has (+1/0) shallow, about 0.017 eV from the conduction-band bottom by a hydrogen-like model.", "At a charge of +1, it has 4 Se at 2.13 Å, where Cd had 4 Se at 2.64 Å.", "The defect's own relaxation in HSE06 gained 0.01 eV at +1, 0.02 eV at 0 and 0.02 eV at −1.", "These further numbers aren't settled. Another state at a charge of 0 isn't counted, since some of the charge is in a band. If it is counted, then by HSE06's own states, at +1, 0 and −1, (+1/0) lies 0.65 eV inside the conduction band. The energy of so spread an electron depends on the cell. At its one k-point, the perfect crystal's lowest empty level lies 1.09 eV above the conduction-band bottom, and the electron gains up to 0.10 eV by exchange with itself.", "A shallow level's depth isn't the hybrid's own, since the model takes the mass and permittivity that the study in r²SCAN used."], "on DD-RSH-CAM": ["Our DFT code then relaxed the perfect cell and four of the defect's structures in DD-RSH-CAM, on the same lattice but without dispersion forces. The perfect cell's atoms hardly moved. The valence-band top and the gap of 2.10 eV are DD-RSH-CAM's by our DFT code for the crystal's own cell, whose atoms were relaxed likewise, but on a k-mesh and with its symmetry kept. That hardly changed the gap. DD-RSH-CAM's share of exact exchange falls from 100% at short range to 16% at long range, which is the inverse of the crystal's electronic permittivity, and is half way between at 0.4 Å.", "At each structure's end our DFT code searched for a lower electronic state, with the net spin free. The atoms were held in that search, so it can miss a state that is lower only once they have moved. For the states that count it found none more than 0.03 eV lower.", "With r²SCAN+rVV10, VASP also relaxed the states that are stable or nearly so in a larger supercell, of 96 atoms whose images lie 14.1 Å apart, and corrected them likewise. That changed their energies by −0.09 eV at +1. In that cell they and the perfect crystal were last relaxed with four k-points in place of one, which by itself changed their energies by up to 0.01 eV. DD-RSH-CAM wasn't run in that cell, and its energies at those charges are given the same changes. Any other charge takes the change of the nearest one that was repeated.", "As the Fermi level rises through the gap, the defect's charge goes from +1 to 0. (+1/0) is shallow: no deeper state of its electron was found, and a hydrogen-like model with a calculated band mass of 0.11 free-electron masses binds it by roughly 0.017 eV. No negative state was found to be stable in the gap.", "Counting from the valence-band top, the study from r²SCAN+rVV10's energies, in HSE06's gap of 1.6 eV, has (+1/0) shallow, about 0.017 eV from the conduction-band bottom by a hydrogen-like model.", "At a charge of +1, it has 4 Se at 2.13 Å, where Cd had 4 Se at 2.64 Å.", "The defect's own relaxation in DD-RSH-CAM gained 0.01 eV at +1, 0.02 eV at 0 and 0.02 eV at −1.", "These further numbers aren't settled. Another state at a charge of 0 isn't counted, since some of the charge is in a band. If it is counted, then by DD-RSH-CAM's own states, at +1, 0 and −1, (+1/0) lies 0.48 eV inside the conduction band. The energy of so spread an electron depends on the cell. At its one k-point, the perfect crystal's lowest empty level lies 1.10 eV above the conduction-band bottom, and the electron gains up to 0.26 eV by exchange with itself.", "A shallow level's depth isn't the hybrid's own, since the model takes the mass and permittivity that the study in r²SCAN used."]}, "run_times": ["HSE06 single point, with a search for lower states, in our DFT code (48 atoms): 481 s on 8 vCPUs (Intel Xeon).", "HSE06 relaxation, with a search for lower states, in our DFT code, 5 runs (48 atoms): 101 to 408 s each on 8 vCPUs (AMD EPYC).", "HSE06 band edges of the host in our DFT code (4 atoms): 6 s on 16 vCPUs (AMD EPYC).", "HSE06 relaxation of the host's own cell in our DFT code (4 atoms): 55 s on 8 vCPUs (Intel Xeon).", "DD-RSH-CAM single point, with a search for lower states, in our DFT code (48 atoms): 747 s on 8 vCPUs (Intel Xeon).", "DD-RSH-CAM relaxation, with a search for lower states, in our DFT code, 5 runs (48 atoms): 193 to 475 s each on 8 vCPUs (AMD EPYC, Intel Xeon).", "DD-RSH-CAM band edges of the host in our DFT code (4 atoms): 9 s on 16 vCPUs (AMD EPYC).", "DD-RSH-CAM relaxation of the host's own cell in our DFT code (4 atoms): 51 s on 8 vCPUs (Intel Xeon).", "HSE06 single point of a reference in our DFT code, 2 runs (2 to 12 atoms): 17 to 18 s each on 8 vCPUs (AMD EPYC).", "r²SCAN+rVV10 single point, with a search for lower states, in our DFT code, 2 runs (48 atoms): 50 to 75 s each on 8 vCPUs (AMD EPYC, Intel Xeon).", "r²SCAN+rVV10 single point of a reference in our DFT code, 2 runs (2 to 12 atoms): 3 to 4 s each on 8 vCPUs (AMD EPYC)."]}